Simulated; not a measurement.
{"formula": "Ce4PaP5", "space_group": "I4/m", "property": "band gap", "method": {"name": "HSE06, without phonons or spin–orbit coupling", "program": "dft", "known_error": "In our tests HSE06 closed several narrow gaps, of up to 0.3 eV, and an optical one of 0.75 eV. A zero can also be false where the real crystal has a lower symmetry."}, "notes": ["The run keeps the crystal's symmetry, so it could miss a gap that needs orbitals or charges to order.", "The remaining notes are on the crystal's structure and ground state.", "Few compounds of Pa have been made, so a missing competing phase is likelier than usual.", "r²SCAN leaves the 4f electron of trivalent Ce at the Fermi level, which can make an insulator a metal. A partly filled 4f shell has several states in r²SCAN, and a calculation can end in one that is up to 0.1 eV per atom above the lowest.", "DFT can miss strong correlation in the 5f bands of protactinium, so the real states at the Fermi level may be quite different.", "r²SCAN can give a metal moments that are too large, or that the real one lacks, and can choose the wrong order."], "caution": "The crystal's structure or ground state is in some doubt; see the notes after the results.", "values": {"band_gap_eV": 0.0}, "structure": {"cell": {"a": 9.251, "c": 5.853}, "sites": [["Ce", "8h", 0.199, 0.4024, 0], ["Pa", "2a", 0, 0, 0], ["P", "2b", 0, 0, 0.5], ["P", "8h", 0.0959, 0.7121, 0]], "relaxed_in": "r²SCAN", "starting_structure": "a calculated one from the Alexandria database"}, "ground_state": {"method": "r²SCAN", "program": "dft", "energy_above_hull_meV_per_atom": 10, "band_gap_eV": 0.0, "band_gap_with_spin_orbit_eV": 0.0, "magnetic_order": "antiferromagnetic", "kind_of_order_is_decided_in_this_method": false}, "notes_on_the_results": {"notes": ["The remaining notes are on the crystal's structure and ground state.", "The magnetic order is undecided, since the lowest states are too close to rank with confidence."]}, "run_times": {"this_property": ["HSE06 single point with band energies (20 atoms, 45 k-points, bands at 8 k-points, spin-polarised): 2.1 h on 16 vCPUs (Intel Xeon).", "HSE06 single point with band energies (20 atoms, 45 k-points, bands at 8 k-points, spin-polarised): 43 min on 32 vCPUs (Intel Xeon).", "PBEsol+U single point, with its SCF unconverged (20 atoms, 8 k-points, spin-polarised): 9.6 min on 4 vCPUs (Intel Xeon).", "PBEsol+U single point, 2 runs (20 atoms, 8 k-points, spin-polarised): 1.9 to 2.3 min each on 4 vCPUs (Intel Xeon).", "PBEsol+U search for the lowest filling of the orbitals (20 atoms, 8 k-points, spin-polarised, light settings): 3.2 min on 4 vCPUs (Intel Xeon).", "Together these used 58 vCPU-hours."]}}